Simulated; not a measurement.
{"formula": "TiFe6Ge", "space_group": "P4/mmm", "property": "magnetic moments under pressure", "method": {"name": "r²SCAN, from cells of slightly less and more volume with the shape and atoms relaxed, at 0 K", "program": "dft", "known_error": "In our tests of r²SCAN on three strongly magnetic metals, the net moment's fall with pressure was within 12% of the measured one in two of them, but three times too small in YFe₂, and in 29 crystals whose d ln m/d ln V was 1 or more, another meta-GGA found no magnetic order in half, and typically differed by a factor of two in the rest."}, "notes": ["The remaining notes are on the crystal's structure and ground state.", "r²SCAN puts the magnetic metals Cr, Fe and Co too low in energy beside many of their compounds, so one that has been made can seem unstable, most of all where that element is among its competing phases.", "r²SCAN can give a metal moments that are too large, or that the real one lacks, and can choose the wrong order."], "structure": {"cell": {"a": 4.131, "c": 5.777}, "sites": [["Ti", "1a", 0, 0, 0], ["Fe", "1b", 0, 0, 0.5], ["Fe", "1c", 0.5, 0.5, 0], ["Fe", "4i", 0, 0.5, 0.2515], ["Ge", "1d", 0.5, 0.5, 0.5]], "relaxed_in": "r²SCAN", "starting_structure": "a calculated one from the Open Quantum Materials Database"}, "values": {"log_moment_slope_with_log_volume": 0.96, "hydrostatic_bulk_modulus_GPa": 145}, "ground_state": {"method": "r²SCAN", "program": "dft", "energy_above_hull_meV_per_atom": 96, "magnetic_order": "ferrimagnetic"}, "notes_on_the_results": {"notes": ["With 2% less and more volume (steps of 0.02 in ln V), and the shape and atoms relaxed, in the same magnetic order, the pressure changes by +2.99 and −2.82 GPa, which is a bulk modulus of 145 GPa. Each 1% of volume changes a by 0.47% and c by 0.06%.", "The integral of the spin density's size, which is 2.22 μB per atom, changes by −1.97% when squeezed and by +1.88% when stretched, so d ln m/d ln V is 0.96. The net moment changes by −0.221 and +0.204 μB per formula unit."]}, "run_times": {"this_property": ["r²SCAN relaxation in a fixed cell, 7 runs (8 atoms, 864 k-points, spin-polarised): from 7 s (1 step) to 21 s (2 steps) on 16 vCPUs, summing to 93 s."]}}